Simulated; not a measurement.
{"formula": "HgSb4S8", "space_group": "C2/c", "property": "a calculation that gave no result", "of": "the electronic and static permittivities, Born charges and optical vibrations at Γ", "method": {"name": "the dielectric response, starting from the crystal as relaxed in B3LYP", "program": "our DFT code", "in_general": "Perturbation theory gives the electronic permittivity and, except in most magnets, the Born charges. Where it can't take the ground state's functional, another stands in. Harmonic vibrations give the ions' part. Against measurements, r²SCAN's electronic permittivity was typically 5% off (HSE06's 2%), at worst 31% high or 66% low, and the top frequency 3%. Across 120 crystals, r²SCAN's static permittivity was typically 4% off below 20, and 21% above. Our DFT code gives the electrons' response and force constants. A repeat uses VASP. Our own scripts take slopes where runs give only forces or Berry phases, impose symmetry and sum rules, find the modes, and apply Gonze and Lee's formulas."}, "notes": ["Its times may leave out other runs that it had begun."], "structure": {"cell": {"a": 24.387, "b": 4.719, "c": 30.803, "beta": 102.65}, "sites": [["Hg", "4a", 0, 0, 0], ["Hg", "4e", 0, 0.5306, 0.25], ["Sb", "8f", 0.0614, 0.1658, 0.8689], ["Sb", "8f", 0.0634, 0.3351, 0.1172], ["Sb", "8f", 0.2226, 0.3767, 0.0453], ["Sb", "8f", 0.222, 0.2048, 0.7911], ["S", "8f", 0.035, 0.031, 0.6685], ["S", "8f", 0.0327, 0.4711, 0.4206], ["S", "8f", 0.0836, -0.0378, 0.5563], ["S", "8f", 0.0808, 0.5256, 0.3088], ["S", "8f", 0.1905, 0.4317, 0.2317], ["S", "8f", 0.1901, 0.048, 0.9815], ["S", "8f", 0.2242, 0.0183, 0.648], ["S", "8f", 0.2253, 0.4728, 0.8981]], "relaxed_in": "B3LYP", "starting_structure": "a measured one from the Crystallography Open Database"}, "notes_on_the_results": {"notes": ["It was stopped before it finished."]}, "run_times": {"this_calculation": ["Our DFT code, B3LYP DFPT Γ-point phonons with their ground state, unfinished (52 atoms, 5 k-points): 10 h on 32 vCPUs (AMD EPYC)."]}}